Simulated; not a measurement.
{"material": "amorphous Si₃₈Al₂₇Ca₁₉B₁₆ oxynitride with 38% N", "nominal_atomic_percent": {"Al": 11.54, "B": 6.84, "Ca": 8.12, "N": 21.76, "O": 35.51, "Si": 16.24}, "how_its_cells_were_made": "The learned potential PET-MAD-S 1.6 cooled 6 melts of about 100 atoms (starting temperature 4000 to 4400 K) at 110 to 120 K/ps, with its pressure corrected to DFT's, to 45% of their starting temperature, and then to 300 K in a few ps. VASP, in r²SCAN+rVV10 without spin, then relaxed each glass's atoms and volume at 0 K. Springs kept the hot anions from pairing. So fast a quench leaves more disorder than a real glass has, and the composition may really crystallise or unmix.", "caution": "Some of these results are doubtful; see the notes after them.", "cell": "Number 1 of 6. One cell's values scatter about the glass's.", "atoms_in_the_cell": {"Al": 11, "B": 7, "Ca": 8, "N": 22, "O": 36, "Si": 17}, "structure": {"method": "A learned potential's quench, last relaxed in r²SCAN+rVV10 by our DFT code.", "cubic_cell_side_angstrom": 10.711, "positions_angstrom": {"Al": [[6.65, 5.6, 6.1], [10.4, 9.5, 8.84], [1.54, 3.98, 7.54], [8.76, 1.59, 8.95], [8.0, 4.15, 3.16], [5.63, 7.59, 7.59], [6.04, 1.93, 10.25], [7.05, 9.53, 2.7], [5.91, 1.47, 4.1], [9.07, 6.73, 7.39], [6.93, 9.16, 5.26]], "B": [[0.66, 0.62, 5.54], [3.86, 5.82, 7.39], [4.87, 6.54, 4.41], [7.12, 6.71, 3.46], [6.11, 2.24, 1.89], [2.1, 10.58, 2.5], [5.53, 5.98, 10.28]], "Ca": [[4.64, 2.44, 7.08], [8.5, 6.48, 0.18], [2.35, 4.85, 4.56], [10.17, 1.03, 2.7], [1.31, 7.14, 7.46], [5.11, 4.84, 2.07], [9.71, 7.27, 3.56], [1.4, 8.65, 0.84]], "N": [[0.11, 5.01, 3.55], [10.1, 0.58, 5.23], [3.76, 6.95, 8.32], [8.63, 3.94, 4.94], [9.13, 3.46, 1.85], [3.64, 8.91, 10.3], [7.43, 8.07, 3.83], [3.67, 7.1, 4.32], [2.32, 1.17, 3.14], [3.0, 4.84, 6.87], [7.75, 5.87, 2.52], [4.54, 6.38, 0.36], [6.06, 5.94, 4.34], [6.55, 5.68, 9.54], [7.73, 3.13, 9.7], [1.97, 0.54, 5.87], [7.93, 8.91, 10.49], [5.32, 0.07, 10.45], [10.09, 6.31, 5.91], [5.88, 9.03, 8.63], [6.98, 4.12, 7.18], [3.77, 0.09, 7.88]], "O": [[6.65, 2.05, 5.6], [5.59, 9.08, 1.84], [7.36, 7.07, 6.86], [5.1, 6.03, 6.76], [8.01, 9.95, 6.39], [2.12, 2.62, 8.55], [8.68, 10.1, 2.08], [6.59, 3.01, 3.1], [0.28, 5.12, 0.71], [9.71, 0.21, 8.08], [3.08, 10.02, 1.73], [0.57, 3.81, 6.03], [9.65, 1.71, 10.49], [1.29, 9.56, 8.13], [5.32, 1.21, 2.43], [10.49, 9.83, 10.57], [4.29, 1.74, 4.95], [9.96, 7.92, 8.31], [3.74, 9.94, 4.32], [7.26, 0.67, 9.15], [8.88, 5.43, 8.63], [4.61, 2.61, 9.3], [9.92, 7.87, 1.34], [5.32, 8.6, 5.94], [1.96, 6.8, 10.36], [8.68, 2.0, 7.07], [0.91, 2.88, 1.93], [0.85, 5.11, 8.74], [5.53, 3.07, 0.89], [3.24, 3.76, 2.76], [6.68, 10.54, 4.13], [0.93, 9.95, 2.64], [2.68, 4.29, 10.45], [2.66, 8.71, 6.28], [2.88, 1.94, 0.54], [7.32, 1.65, 1.09]], "Si": [[2.45, 10.14, 7.19], [7.52, 4.55, 8.76], [1.4, 5.25, 10.24], [3.56, 7.23, 9.97], [3.13, 0.73, 4.56], [9.22, 9.24, 0.77], [4.48, 9.91, 9.09], [10.18, 4.77, 5.19], [8.52, 2.64, 0.5], [4.5, 9.79, 0.91], [6.83, 9.87, 9.72], [9.06, 0.41, 6.56], [3.85, 8.58, 5.17], [7.77, 3.06, 6.13], [3.08, 2.8, 9.85], [10.66, 4.2, 2.07], [2.52, 2.51, 2.06]]}}, "density": {"method": "The volume that VASP's r²SCAN+rVV10 gave after the learned potential's quench.", "known_error": "It was 4% from the measured density (root mean square) in 45 oxide glasses and dense films.", "g_per_cm3": 2.78}, "thermal_conductivity": {"method": "Calculated by the harmonic theory of Allen and Feldman, in r²SCAN+rVV10 without spin, by our plane-wave PAW DFT code. That relaxed the cell's atoms again at its volume, to 0.003 eV/Å, and found its force constants by perturbation theory, at 500 eV and Γ. They were interpolated to 4×4×4 wavevectors, with the long-ranged forces of the Born charges. A mode's diffusivity sums its couplings to the others by the heat flux, and we gave that sum's delta function a Gaussian's standard deviation of 1.5 meV, which is four spacings of the lower half of the modes. The modes have Bose–Einstein statistics, and the structure is frozen at every temperature. Anharmonicity, the long free paths of sound waves, any electrons' heat and a film's interfaces are left out.", "known_error": "It usually reads low, and it failed its check on films. For about 55 bulk oxide glasses at room temperature, it gave a median 0.8 of the measured value, and 0.65 to 1.1 for eight in ten. About a quarter of those were measured as diffusivities, which we multiplied by our own heat capacities. For 19 oxide and nitride films the median was 0.8 too, but that range was 0.5 to 1.6, and it predicted the changes between one laboratory's films no better than assuming none. In–Zn and In–Ga–Zn oxides read 0.45 to 0.75, and no oxide of Hf or Zr could be checked. Other temperatures are nearly unchecked, and the cold values can be much lower still, as Si₃N₄'s was at 100 K.", "at_300_k_w_per_m_k": 0.979, "along_x_y_and_z_at_300_k_w_per_m_k": [0.971, 0.861, 1.11], "by_temperature_w_per_m_k": {"100 K": 0.436, "150 K": 0.645, "200 K": 0.794, "250 K": 0.901, "300 K": 0.979, "400 K": 1.08, "500 K": 1.14, "600 K": 1.18}}, "dielectric_response": {"method": "Perturbation theory in r²SCAN+rVV10 by our DFT code, on a shifted 2×2×2 mesh, with the ions' part from the harmonic modes at Γ. One soft mode can dominate that part in a cell.", "known_error": "These weren't themselves checked against measurements. In 356 oxide cells both constants were a median 2% above those of a method in VASP, whose static constant erred by about 25% against measured oxides. That one was 1.6 to 1.8 times too high for five of nine films with much La or Zr, and only 0.4 to 0.6 of the four highest measured constants, those of Nb₂O₅, SrTa₂O₆, LaLuO₃ and a bismuth borate.", "electronic_dielectric_constant": 3.11, "static_dielectric_constant": 8.69, "mean_born_charges_e": {"Al": 2.78, "B": 1.81, "Ca": 2.36, "N": -2.16, "O": -1.88, "Si": 3.13}}, "notes_on_the_results": {"caution": ["In this cell, as last relaxed in r²SCAN+rVV10 by our DFT code, boron has only two neighbours within 2 Å at 3 of 7 sites. The learned potential's fast quench often leaves such atoms, which a real glass needn't have. In r²SCAN+rVV10, cells with them typically have a harmonic mode at 1,800 to 2,100 cm⁻¹, which cells without them lack."]}, "run_times": ["r²SCAN+rVV10 relaxation, perturbation theory with a field and Allen–Feldman sums in our DFT code (101 atoms): 360 s on 16 vCPUs (AMD EPYC)."]}